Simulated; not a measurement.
{"formula": "Zn(AsF6)F", "space_group": "Imma", "property": "band gap", "method": {"name": "HSE06, without phonons or spin–orbit coupling, but for the values that name the coupling", "program": "dft"}, "structure": {"cell": {"a": 7.064, "b": 10.792, "c": 6.656}, "sites": [["Zn", "4c", 0.25, 0.25, 0.25], ["As", "4a", 0, 0, 0], ["F", "4e", 0, 0.25, 0.3457], ["F", "8h", 0, 0.0249, 0.7475], ["F", "16j", 0.1768, 0.1141, 0.0288]], "relaxed_in": "r²SCAN", "starting_structure": "a guess, made by putting other elements into another crystal's structure, and relaxing or resizing it with learned potentials"}, "values": {"band_gap_eV": 6.34, "gap_type": "direct", "valence_top_at": "Γ", "conduction_bottom_at": "Γ", "least_direct_gap_eV": 6.34, "band_gap_with_spin_orbit_eV": 6.33}, "ground_state": {"method": "r²SCAN", "program": "dft", "energy_above_hull_meV_per_atom": 1, "band_gap_eV": 4.58, "magnetic_order": "none"}, "notes_on_the_results": {"notes": ["The gap with spin–orbit coupling is HSE06's, less the 0.01 eV that the coupling takes from the gap in r²SCAN on this structure."], "on_the_method": {"known_error": "In our tests on 19 halides to which it gave over 6 eV, HSE06 was 2 eV narrower than the measured gap on average."}}, "run_times": {"this_property": ["HSE06 single point with band energies (18 atoms, 3×3×3 k-mesh, bands at 2 k-points): 15 s on 16 vCPUs (AMD EPYC).", "r²SCAN+SOC single point with band energies (18 atoms, 48 k-points, with a search for the band edges over many further k-points): 11 s on 16 vCPUs (AMD EPYC).", "Together these used 6.9 vCPU-minutes.", "Of these, the runs added for a study of the band edges with spin–orbit coupling (methods run: r²SCAN+SOC) used 2.9 vCPU-minutes.", "A calculation may also rest on runs that weren't added for it."]}}